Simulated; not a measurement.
{"formula": "LiMoO2", "space_group": "C2/m", "property": "refractive index and optical absorption", "method": {"name": "r²SCAN+U by independent particles, moved to HSE06's gap, without excitons, local fields, phonons or spin–orbit coupling", "program": "dft", "known_error": "We have no test on magnets, and in our tests on 54 other crystals with direct gaps over 1.2 eV, it missed the refractive index measured below the gap by 3% on average."}, "notes": ["In a magnet one shift for all transitions is crude, and those within an ion's own shell, which colour many such crystals, are missing. Its magnetic order, with its orbitals, has less symmetry than the given structure, and so adds to any difference between polarisations. Domains, or warmth, would average that part out.", "The onsets share the error of HSE06's gap. In our one test on a magnet of a 4d or 5d metal HSE06's gap was about 2 eV wider than the measured one, and in 44 magnetic insulators of 3d metals it missed by 0.7 eV on average.", "The remaining notes are on the crystal's structure and ground state.", "The gap in r²SCAN+U may be too narrow, but a U on Mo or W can also open a gap in a crystal that is really a metal.", "r²SCAN+U can choose the wrong magnetic order, or give one to a crystal that really has none."], "caution": "Some of these results are doubtful; see the notes after them.", "structure": {"cell": {"a": 5.376, "b": 3.006, "c": 5.342, "beta": 110.21}, "sites": [["Li", "2c", 0, 0, 0.5], ["Mo", "2b", 0, 0.5, 0], ["O", "4i", 0.2562, 0, 0.2428]], "relaxed_in": "r²SCAN+U (U = 2.7 eV on Mo)", "starting_structure": "a calculated one from the Materials Project"}, "values": {"refractive_index_at_long_wavelengths": 2.3, "electronic_permittivity": 5.3, "refractive_index_at_589_nm": 2.42, "refractive_index_at_589_nm_by_polarisation": {"perpendicular to the ab plane": 2.18, "along a": 2.53, "along b": 2.55}, "birefringence_at_long_wavelengths": 0.28, "birefringence_at_589_nm": 0.375, "abbe_number": 12, "onset_of_direct_absorption_at_1_per_μm_eV": 3.0, "onset_above_band_gap_eV": 0.08, "onset_of_direct_absorption_at_10_per_μm_eV": 3.32, "direct_absorption_at_589_nm_per_μm": 0, "efficiency_of_an_ideal_solar_cell_0.5_μm_thick_by_direct_absorption_percent": 4.4}, "ground_state": {"method": "r²SCAN+U", "program": "dft", "energy_above_hull_meV_per_atom": 0, "magnetic_order": "antiferromagnetic"}, "notes_on_the_results": {"notes": ["Every transition is moved down by 0.57 eV, which makes the least direct gap 2.98 eV, as in HSE06. The band gap in HSE06 is 2.91 eV, and without phonons nothing is absorbed between the two.", "The transition across r²SCAN+U's least direct gap is weak: its Kane energy 2|p|²/m is 0.15 eV, as a mean over polarisations. No transition at that point up to 3.0 eV higher has a mean Kane energy of 1 eV.", "Some polarisation reaches 1 per μm at 2.98 eV, and at 3.25 eV all of them do, a spread of 0.27 eV. The first polarisation lies at 18° from a and the last nearly perpendicular to the ab plane, 80° apart.", "Up to 10 eV, the mean ε₂, smoothed by 0.1 eV, has peaks of 4.1 at 3.9 eV, 8.4 at 7.2 eV and 8.4 at 8.2 eV.", "Sunlight (AM1.5G) offers 2.4 mA/cm² above the band gap of 2.91 eV, of which a film 500 nm thick on a mirror, with no reflection at its front, absorbs 1.9 by direct transitions. With only the radiative loss of a perfect absorber with that gap, a film's efficiency would be 4.4%.", "HSE06 can hold up moments and open a false gap in a compound of a 4d or 5d metal that is really a metal, as many ruthenates and molybdates are.", "The remaining notes are on the crystal's structure and ground state.", "The crystal's relaxation began in space group C2/m with 8 atoms in the primitive cell, and ended within 0.03 Å of a smaller cell in that group.", "The lowest calculated mixture of competing phases rests on the fitted energy of Mo, with which that metal's compounds are usually off by 0.1 eV for each of its atoms, and seldom by over 0.3. Alloys and other metal-rich compounds of Mo are left out in r²SCAN+U, and one of them might lower the mixture.", "In its magnetic order, a distortion shifts atoms by up to 0.08 Å, which is averaged out in the structure that is given.", "A U works against bonds between atoms of Mo or W, and favours moments in their place. In this crystal, atoms of Mo or W have moments, and their polyhedra share edges or faces. Not all such neighbours really bond. But if these do, their moments, their couplings and the gap may be false, and a form with shorter bonds may be more stable. An oxide may also seem much more stable than it is: of 36 with such moments, the U lowered the energy above the hull in 28, and by over 100 meV per atom in 11."]}, "run_times": {"this_property": ["HSE06 single point with band energies (16 atoms, 36 k-points, bands at 9 k-points, spin-polarised): 21 s on 16 vCPUs (AMD EPYC).", "PBEsol+U single point (16 atoms, 18 k-points, spin-polarised): 6 s on 4 vCPUs (AMD EPYC).", "HSE06 single point (16 atoms, 36 k-points, spin-polarised): 16 s on 16 vCPUs (AMD EPYC).", "r²SCAN+U single point with independent-particle optics (16 atoms, 240 k-points, 120-point k-mesh for the optics, 118 bands, k·p interpolation between the k-points, spin-polarised): 72 s on 16 vCPUs (AMD EPYC).", "r²SCAN+U single point with independent-particle optics (16 atoms, 240 k-points, 1 k-point for the optics, 45 empty bands, spin-polarised): 46 s on 16 vCPUs (AMD EPYC).", "Together these used 42 vCPU-minutes."]}}